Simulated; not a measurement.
{"formula": "YSc3In4", "space_group": "Pmma", "property": "core-level shift in X-ray photoemission", "of": {"line": "Sc 2p", "reference": "scandium, in space group 194"}, "method": {"name": "r²SCAN without spin–orbit coupling, with a core electron lifted to the Fermi level on one atom in a supercell of 64 atoms, and the valence electrons relaxed (ΔSCF). Our own script subtracts the reference crystal's result", "program": "VASP 6.6.1", "known_error": "Our only tests on magnets were ten lines of Fe, Co, Ni, NiO, Co₃Sn₂S₂, CuBi₂O₄ and VN (to which r²SCAN gives moments), of which divalent Cu's lay 1.5 eV below the measured one, and the others from 0.7 below to 0.4 above, while in ionic oxides without moments most lines were about 1 eV too high."}, "notes": ["The sites of Sc are numbered as the structure lists them, and a value without a site is the mean over its atoms.", "A positive shift is a higher binding energy than the reference's. The initial-state part is from the level's depth in the ground state, and the screening part is positive where the hole is screened less well than in the reference. Satellites, vibrations and surfaces are left out.", "The level's depth is from the crystal's own cell, and the screening part from two runs of the supercell with the same settings, with the hole and without. There the hole's atom is a species of its own, and the others may have softer PAW files.", "The reference was calculated at its measured structure."], "caution": "The crystal's structure or ground state is in some doubt; see the notes after the results.", "values": {"binding_energy_from_the_fermi_level_eV": 398.44, "binding_energy_shift_eV": 0.14, "initial_state_part_eV": 0.5, "screening_part_eV": -0.36, "binding_energy_from_the_fermi_level_by_site_eV": {"Sc1": 398.27, "Sc2": 398.4, "Sc3": 398.66}, "binding_energy_shift_by_site_eV": {"Sc1": -0.03, "Sc2": 0.1, "Sc3": 0.36}, "initial_state_part_by_site_eV": {"Sc1": 0.39, "Sc2": 0.59, "Sc3": 0.51}, "screening_part_by_site_eV": {"Sc1": -0.42, "Sc2": -0.49, "Sc3": -0.16}, "counted_from": "the Fermi level", "reference_counted_from": "the Fermi level"}, "structure": {"cell": {"a": 10.449, "b": 6.59, "c": 5.421}, "sites": [["Y", "2a", 0, 0, 0], ["Sc", "2b", 0, 0.5, 0], ["Sc", "2e", 0.25, 0, 0.3977], ["Sc", "2f", 0.25, 0.5, 0.377], ["In", "4h", 0, 0.2599, 0.5], ["In", "4k", 0.25, 0.2605, 0.8776]], "relaxed_in": "r²SCAN", "starting_structure": "a calculated one from the Alexandria database"}, "ground_state": {"method": "r²SCAN", "program": "our DFT code", "energy_above_hull_meV_per_atom": 33, "magnetic_order": "antiferromagnetic", "kind_of_order_is_decided_in_this_method": false}, "notes_on_the_results": {"notes": ["The spins were started in the crystal's antiferromagnetic order. The reference, scandium, is calculated with no moments allowed, so any shift includes what the moments themselves do. The calculated moment on Sc, if it is real, would split the line into a multiplet. That is left out, since the level is averaged over both spins, so a spectrum's tallest peak may lie elsewhere. The hole changes its atom's valence moment from 0.4 to 1.7 μB at Sc1 and from 0.3 to 1.7 μB at Sc2. A real line then has satellites, and this is the energy of its best screened part.", "The remaining notes are on the crystal's structure and ground state.", "The magnetic order is undecided, since the lowest states are too close to rank with confidence. DFT often gives a metal weak moments that the real one lacks, so this one's may not be real."]}, "run_times": {"this_property": ["VASP, r²SCAN ground state with its core levels, 2 runs: 26 s (2 atoms, 5,200 k-points) and 2.5 h (32 atoms, 128 k-points, spin-polarised) on 16 vCPUs.", "VASP, r²SCAN ΔSCF core-level binding energy from a ground state and a core-hole run, 4 runs: from 11 min (36 atoms, 48 k-points) to 3.9 h (64 atoms, 16 k-points, spin-polarised) on 16 vCPUs, summing to 8.4 h.", "Together these used 173 vCPU-hours.", "Its runs, timed or not, include those on its reference."]}}